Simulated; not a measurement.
{"formula": "ZnMnAl4Se8", "space_group": "P-4", "property": "magnetic ordering temperature, exchange couplings and magnons", "method": {"name": "r²SCAN+rVV10 fit to collinear orders' energies, with a classical Monte Carlo", "program": "The DFT code and UppASD 6.0.2", "known_error": "On insulators in our tests, it came within a quarter of the measured ordering temperature for 8 of 17, and was mostly too high."}, "notes": ["The couplings are from the energies of collinear orders, with the relaxed crystal held. 10 runs were made, in cells of up to 28 atoms. The k-meshes have 16 to 27 points.", "The Curie–Weiss temperature is much rougher than an ordering temperature, and can have the wrong sign where couplings compete.", "A coupling's neighbours are the number of such pairs that an atom of its first site has, on average.", "With the same couplings, quantum spins S would have mean-field and Curie–Weiss temperatures (S + 1)/S times as large as these classical ones.", "For Cr, Mn, Fe and Ni, r²SCAN's couplings are about 1.2 to 2.2 times too strong (judging by Alaei et al., arXiv:2504.15764). Classical spins order too low, which partly hides that in the temperature.", "The remaining notes are on the crystal's structure and ground state.", "Without a U, the gap in r²SCAN+rVV10 of a compound with moments on an open d shell can be several times too narrow.", "r²SCAN+rVV10 can choose the wrong magnetic order, or give one to a crystal that really has none."], "caution": "Some of these results are doubtful; see the notes after them.", "values": {"neel_temperature_K": 8.8, "mean_field_temperature_K": 15, "curie_weiss_temperature_K": -22, "model_keeps_the_order": true, "magnon_bandwidth_meV": 1.9, "mean_spins_with_what_they_induce_μB": {"Mn": 5.0}, "chief_couplings": [{"pair": "Mn–Mn", "distance_Å": 5.6, "neighbours": 4, "spins": "half opposed", "J_meV": -0.46}, {"pair": "Mn–Mn", "distance_Å": 7.91, "neighbours": 4, "spins": "opposed", "J_meV": -0.91}, {"pair": "Mn–Mn", "distance_Å": 10.82, "neighbours": 2, "spins": "opposed", "J_meV": -0.09}]}, "structure": {"cell": {"a": 5.595, "c": 10.819}, "sites": [["Zn", "1a", 0, 0, 0], ["Mn", "1d", 0.5, 0.5, 0.5], ["Al", "1b", 0, 0, 0.5], ["Al", "1c", 0.5, 0.5, 0], ["Al", "2g", 0, 0.5, 0.2479], ["Se", "4h", 0.2334, 0.2468, 0.6348], ["Se", "4h", 0.2481, 0.7372, 0.8689]], "relaxed_in": "r²SCAN+rVV10", "starting_structure": "a calculated one, made by putting other elements into a structure from the Materials Project or the Crystallography Open Database and relaxing it with the learned potential PET-OMat"}, "ground_state": {"method": "r²SCAN+rVV10", "program": "dft", "energy_above_hull_meV_per_atom": 1, "magnetic_order": "antiferromagnetic"}, "notes_on_the_results": {"notes": ["They are fitted to E = −Σ J e·e over pairs of unit vectors, so a positive J favours parallel spins. There are 3 couplings, out to 10.8 Å, which take in those of longer bonds. The fit misses the energies by 0.01 meV per spin, where those energies span 4.8 meV per spin.", "All of one atom's couplings add up to: Mn +3.83 meV. In such a sum each counts as positive where it favours this order. In the model, parallel spins lie 4.8 meV per spin above this order, with the structure held.", "In the model this order is stable against every small turn, so no spiral, canting or other order lies lower.", "The order's stiffness depends on distant couplings, which stand in for all longer ones, so the Monte Carlo's figure is rough.", "The magnons are from linear spin-wave theory without anisotropy, and long waves travel at 1.6 km/s in the fastest direction and 0.61 in the slowest. But the long waves depend too much on distant couplings for that to be given as a value."]}, "run_times": {"this_property": ["r²SCAN+rVV10 single point, 10 runs (28 atoms, spin-polarised): from 11 s to 20 s (both of those: 16 k-points) on 16 vCPUs (AMD EPYC), summing to 2.7 min.", "UppASD, classical Heisenberg Monte Carlo temperature scan with the model's ground state and spin waves (2 spins and 10 couplings per cell, supercells of some thousands of spins): 26 s on 16 vCPUs (AMD EPYC).", "Together these used 50 vCPU-minutes."]}}